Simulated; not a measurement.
{"formula": "Mg2In3VS8", "space_group": "R-3m", "property": "orbital make-up of the electronic states", "method": {"name": "r²SCAN, with Löwdin's projections of the states", "program": "our DFT code", "known_error": "In our tests on 61 crystals, our DFT code and VASP agreed within 0.05 eV on a centre and 1 point on a share nine times in ten, but another choice of orbitals often changes a share by 10 to 60% of itself, and typically moves a centre by 0.1 eV, or by 0.3 for an early metal's d and 0.7 for a metal's p."}, "notes": ["Our DFT code projects the states on free atoms' orbitals, made orthogonal by Löwdin's method, and our own script averages over energy, so counts and shares are approximate.", "A shell's centre is the mean energy of the middle 80% of its filled states, over all its element's atoms, and its marks are the means around their 10% and 90% points. Its count includes its share of the bonds, so a formally empty shell has one too.", "Energies are from the valence-band top, and states are counted down to −17 eV. A shell may have gaps between its marks, so its centre is a mean and needn't be a level. Weight in a distant band can pull a mark far out, and the centre too.", "The shares of the highest filled and the lowest empty state are means over any states that are degenerate with them. Those within 0.3 eV can differ, since a flatter band nearby can outweigh that state.", "The rest of the states lies in shells that aren't named, such as most elements' outer s, or in no orbital, as between the atoms. Most metals' empty p shells aren't projected on, so their neighbours' counts and shares take in part of that weight.", "These states are calculated without spin–orbit coupling, which would split In 5p.", "The remaining notes are on the crystal's structure and ground state.", "r²SCAN can choose the wrong magnetic order, or give one to a crystal that really has none."], "caution": "The crystal's structure or ground state is in some doubt; see the notes after the results.", "structure": {"cell": {"a": 7.566, "c": 18.407}, "sites": [["Mg", "6c", 0, 0, 0.3755], ["In", "9d", 0.5, 0, 0.5], ["V", "3a", 0, 0, 0], ["S", "6c", 0, 0, 0.2428], ["S", "18h", 0.1528, 0.8472, 0.0807]], "relaxed_in": "r²SCAN", "starting_structure": "a calculated one from the Alexandria database"}, "values": {"filled_shells": {"In 5s": {"electrons_per_atom": 0.9, "centre_eV": -6.34, "lower_mark_eV": -13.1, "upper_mark_eV": -3.7}, "In 5p": {"electrons_per_atom": 1.6, "centre_eV": null, "lower_mark_eV": null, "upper_mark_eV": -1.9}, "V 3d": {"electrons_per_atom": 3.5, "centre_eV": -1.54, "lower_mark_eV": -4.5, "upper_mark_eV": -0.1}, "S 3p": {"electrons_per_atom": 4.9, "centre_eV": -2.49, "lower_mark_eV": -4.9, "upper_mark_eV": -0.9}}, "shares_within_0.3_eV_of_the_valence_band_top_percent": {"V 3d": 69, "S 3p": 26, "In 5s": 2, "In 5p": 1, "the rest": 2}, "shares_within_0.3_eV_of_the_conduction_band_bottom_percent": {"V 3d": 81, "S 3p": 12, "In 5s": 4, "In 5p": 1, "the rest": 2}, "shares_of_the_highest_filled_state_percent": {"V 3d": 55, "S 3p": 41, "In 5s": 2, "In 5p": 1, "the rest": 1}, "shares_of_the_lowest_empty_state_percent": {"V 3d": 78, "S 3p": 13, "In 5s": 6, "In 5p": 1, "the rest": 2}}, "ground_state": {"method": "r²SCAN", "program": "our DFT code", "energy_above_hull_meV_per_atom": 30, "magnetic_order": "antiferromagnetic"}, "notes_on_the_results": {"notes": ["Part of In 5p lies far down, among the s bands, which pull its lower mark down to −12.9 eV, and can pull its centre too, which comes out at −6.60 eV, so neither is given as a value.", "The remaining notes are on the crystal's structure and ground state.", "In its magnetic order, a distortion strains the crystal by up to 0.4% and shifts atoms by up to 0.02 Å, which is averaged out in the structure that is given.", "Without a U, the gap in r²SCAN of a compound with moments on an open d shell can be several times too narrow."]}, "run_times": {"this_property": ["Our DFT code, r²SCAN single point with density of states (28 atoms, 48 k-points, 384-point k-mesh for the density of states, spin-polarised): 1.9 min on 16 vCPUs (AMD EPYC)."]}}